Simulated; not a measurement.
{"formula": "SrTiSiO5", "space_group": "C2/c", "property": "Seebeck coefficient against doping and temperature", "of": {"carriers": "holes"}, "method": {"name": "Boltzmann equation at a constant relaxation time, on r²SCAN's bands with spin–orbit coupling", "program": "The DFT code and BoltzTraP2 26.3.1", "known_error": "In our only tests with gaps over 1 eV in r²SCAN, on three oxides and TiCoSb, whose gaps reach 2.2 eV, it fell short of all 14 measured coefficients, typically by a third."}, "notes": ["BoltzTraP2 interpolated the bands from 301 k-points that symmetry leaves distinct, and misses further points near the edges by about 1 meV.", "Each mass is that of one parabolic band with as many holes and the same conductivity or Seebeck coefficient.", "The values without an axis are for grains of all orientations side by side. In so low a symmetry the axes are the conductivity's principal ones, which are found anew at each doping and temperature.", "While one sign of carrier conducts, the coefficient depends on how the relaxation time changes with energy, and not on its length. The second set of values has scattering in proportion to the density of states, which in doped crystals missed measurements by more, nearly always falling short, and sometimes had the wrong sign.", "Doping only moves the Fermi level in the static crystal's bands, which is crude at 10²¹ per cm³. Phonon drag and polarons are left out, and whether the crystal can be so doped or so heated isn't calculated.", "The remaining notes are on the crystal's structure and ground state.", "In a wide-gap oxide of Ti, V, Nb, Ta, Mo or W, the gap in r²SCAN is typically 0 to 15% below the measured edge of absorption, by our tests."], "caution": "Some of these results are doubtful; see the notes after them.", "values": {"net_doping_per_cm3": [1e+18, 1e+19, 1e+20, 1e+21], "seebeck_coefficient_microvolt_per_K": {"300 K": [696, 498, 305, 139], "600 K": [800, 602, 404, 215], "900 K": [846, 648, 450, 254]}, "seebeck_coefficient_with_scattering_by_density_of_states_microvolt_per_K": {"300 K": [613, 415, 223, 64], "600 K": [724, 526, 329, 146], "900 K": [787, 589, 392, 201]}, "seebeck_coefficient_by_axis_microvolt_per_K": {"best conducting": {"300 K": [702, 504, 310, 142], "600 K": [803, 604, 407, 216], "900 K": [846, 648, 450, 254]}, "second": {"300 K": [690, 492, 299, 142], "600 K": [803, 605, 407, 218], "900 K": [850, 652, 454, 259]}, "third": {"300 K": [682, 484, 290, 121], "600 K": [782, 584, 386, 197], "900 K": [836, 638, 440, 246]}}, "conductivity_over_relaxation_time_1e18_per_ohm_m_s": {"300 K": [0.01, 0.1, 0.99, 8.4], "600 K": [0.007, 0.07, 0.69, 6.3], "900 K": [0.0053, 0.053, 0.53, 5.0]}, "conductivity_over_relaxation_time_by_axis_1e18_per_ohm_m_s": {"best conducting": {"300 K": [0.018, 0.18, 1.8, 16], "600 K": [0.013, 0.13, 1.3, 12], "900 K": [0.01, 0.1, 0.99, 9.4]}, "second": {"300 K": [0.0077, 0.076, 0.74, 6.0], "600 K": [0.0053, 0.053, 0.52, 4.8], "900 K": [0.0041, 0.041, 0.41, 3.8]}, "third": {"300 K": [0.0043, 0.043, 0.42, 3.3], "600 K": [0.0026, 0.026, 0.26, 2.2], "900 K": [0.0018, 0.018, 0.18, 1.7]}}, "fermi_level_below_the_valence_band_top_eV": {"300 K": [-0.14, -0.08, -0.02, 0.06], "600 K": [-0.36, -0.24, -0.12, 0.01], "900 K": [-0.6, -0.42, -0.24, -0.05]}, "conductivity_mass_in_electron_masses": {"300 K": [2.8, 2.8, 2.9, 3.4], "600 K": [4.0, 4.0, 4.1, 4.5], "900 K": [5.3, 5.3, 5.3, 5.7]}, "seebeck_mass_in_electron_masses": {"300 K": [4.8, 4.8, 4.9, 5.5], "600 K": [5.4, 5.4, 5.4, 5.5], "900 K": [5.1, 5.1, 5.1, 5.1]}, "highest_power_factor_over_relaxation_time_1e10_W_per_m_K2_s": {"300 K": 16, "600 K": 29, "900 K": 32}, "doping_at_that_power_factor_per_cm3": {"300 K": 1e+21, "600 K": 1e+21, "900 K": 1e+21}, "seebeck_coefficient_at_that_power_factor_microvolt_per_K": {"300 K": 139, "600 K": 215, "900 K": 254}, "gap_of_these_bands_eV": 3.33}, "structure": {"cell": {"a": 6.701, "b": 8.917, "c": 7.115, "beta": 113.64}, "sites": [["Sr", "4e", 0, 0.3314, 0.25], ["Ti", "4a", 0, 0, 0], ["Si", "4e", 0, 0.6858, 0.25], ["O", "4e", 0, 0.0611, 0.25], ["O", "8f", 0.0929, 0.2091, 0.6133], ["O", "8f", 0.1892, 0.4262, 0.9047]], "relaxed_in": "r²SCAN", "starting_structure": "a calculated one from the Alexandria database"}, "ground_state": {"method": "r²SCAN", "program": "dft", "energy_above_hull_meV_per_atom": 4, "magnetic_order": "none"}, "notes_on_the_results": {"notes": ["The bands have a gap of 3.33 eV, against a gap of 3.33 eV without spin–orbit coupling.", "Within 0.3 eV of their top, the valence bands have maxima at a point near k = (0.42, 0, −0.18) (2 valleys), at a point near k = (0.46, 0.01, −0.42) (2 valleys, 0.08 eV lower) and at a point near k = (0.21, 0.01, −0.33) (2 valleys, 0.29 eV lower). Here k is in the reciprocal axes of the conventional cell. Valleys with a barrier of under 15 meV between them count as one.", "The highest power factor is sought among the dopings of 10¹⁷ to 10²¹ per cm³ that give the coefficient the carriers' own sign, and leave the Fermi level within 0.5 eV of the gap. At 300, 600 and 900 K it is still rising at one of those limits."]}, "run_times": {"this_property": ["r²SCAN+SOC single point with band energies, 2 runs (16 atoms, 48 k-points): 20 s (bands at 72 k-points) and 43 s (bands at 269 k-points) on 16 vCPUs (AMD EPYC).", "BoltzTraP2, band interpolation and Boltzmann transport (16 atoms, 16 bands, 301 irreducible k-points): 5 s on 4 vCPUs (AMD EPYC).", "BoltzTraP2, band interpolation and search for valleys (16 atoms, 16 bands, 301 irreducible k-points): 2 s on 4 vCPUs (AMD EPYC).", "Together these used 17 vCPU-minutes."]}}